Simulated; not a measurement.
{"film": "amorphous In–Zn oxide (In:Zn = 1:1)", "defect": "one added H", "method": "Plane-wave PAW DFT in VASP 6.6.1, with the potentials In_d, Ga_d_GW, Zn, O and H, at 450 eV, in a periodic amorphous cell of about 72 metal atoms, made self-consistent at the one k-point (¼, ¼, ¼). Each run begins with a rough one in PBEsol, which in a charged cell gives a BRMIX warning, as it starts from neutral atoms. Every run is a single point at a structure that r²SCAN relaxed in our DFT code, in a cell that a learned potential had quenched. A defect's structure is a minimum from a search about one site. It needn't be the lowest there, nor its charge the stable one. The cell has one defect for about 100 O, and a uniform background cancels any charge. Its O are matched to the perfect film's by the least movement, which also names any vacant site, and a distance from the defect is from the nearest of that site and its H. r²SCAN and LAK are meta-GGAs, and HSE06 is a screened hybrid. A shift is a core electron's binding energy, as XPS sees it, less its element's mean in the perfect cell. An initial-state shift has no hole, and is that of the depth of r²SCAN's 1s level, for the metals too. A shift with the hole comes from the cost in total energy of taking an electron from one atom's O 1s, In 3d, Ga 2p or Zn 2p shell and out of the cell, while the valence electrons relax, without spin, and the atoms and the other core electrons are held. That cost less the 1s level's depth is set against its mean over eight O, or two atoms of that metal, drawn at random from the perfect cell, and the difference is added to the initial-state shift. A defect's cell is aligned with the perfect one on the levels of the half of the atoms that lie furthest from the defect. The atoms described are any hydroxyl's O, the nearest metal to any H on metal and, where electrons are trapped, the nearby metal or pair of metals whose spheres gain most s electrons in r²SCAN. Beside an H, those must also match the metals that hold the electrons in our DFT code. If that leaves no O or no metal, the most changed one is added, which is that within 4 Å whose 1s level the defect moves most, up or down. In, Ga and Zn count as bonded to O within 2.65, 2.35 and 2.5 Å, and to H within 2.45, 2.2 and 2.25, and H to O within 1.3.", "film's_making": "The film is modelled by 7 cubic, periodic and stoichiometric cells of 162 atoms, with no surface and no hydrogen of their own. A learned potential cooled each from a melt, at 10 K/ps from 1,900 to 700 K, at no pressure. 5 more of this film's cells were dropped for beginning to crystallise. r²SCAN relaxed the cells to zero pressure, though a cube keeps a shear stress of about 1 GPa, and aged them: it put a vacancy (neutral, and +2) or a proton at each O, or a hydride beside each metal atom, relaxed, undid that and relaxed again, and kept any form that was over 0.04 eV lower with no O–O or metal–metal bond. A wider search can still find lower ones. A sputtered or ALD film isn't made so, and its structure may differ.", "known_errors": "An initial-state shift can have the wrong sign beside a defect: in our first 450 or so defects, r²SCAN's hole added 0.4 to 1.0 eV at a hydroxyl, and took 0.3 to 1.0 eV from a metal with trapped electrons, 0.2 ± 0.1 from a hydride's metal and 0.1 ± 0.2 from an O beside a vacancy. Beside a charged defect that was alone, with no free carriers, the shifts would be roughly 0.2 eV higher for each positive charge and lower for each negative one, which can be 100% of them, and that isn't added. The few drawn atoms leave the zero of the shifts with a hole unsure by about 0.04 eV, or 8% of a shift of 0.5 eV. In five defects' cells, a cutoff of 600 eV or four k-points moved r²SCAN's shifts by at most 0.01 eV, or 2% of their mean size. Between gases, such shifts were within about 5% of those of PySCF with all electrons, though each metal had only two or three gases. No larger cell was tried, and no second code has repeated a film.", "lab_check": "Against hydroxyls' measured O 1s shifts in eight crystalline hydroxides and oxyhydroxides, r²SCAN's were 14% (0.16 eV) off on average, mostly too small, which passes our bar of 25%. LAK's and HSE06's were 12% off. In amorphous InGaZnO₄, ZnGa₂O₄ and ZnAl₂O₄, seven separations of O 1s from a metal's line, less the same in that metal's own oxide, were 92% (0.23 eV) off in r²SCAN, which misses that bar, though the sources themselves scatter by 0.1 to 0.3 eV. The shifts of metal–metal bonds in GaSe and InSe had the right sign and were 33% too small, but are too few for a test. No shift at a vacancy or a hydride was checked.", "series": "XPS shifts: added H atoms in amorphous In–Zn oxide (In:Zn = 1:1)", "cell": {"name": "cell 5, site 127, from a later search", "atoms_with_no_defect": "In36 Zn36 O90", "side_Å": 12.79, "film's_density_g/cm³": 6.32}, "charge": "−1", "hydrogen_is": "H on metal", "atoms_within_4_Å_of_the_defect_or_described_below,_by_their_numbers_in_this_cell,_xyz_in_Å": "H 162: 0.00 0.00 0.00; Zn 46: 1.18 0.84 -0.95; In 2: -1.92 0.02 0.08; O 100: 2.72 -0.27 -0.48; O 125: -1.86 1.89 -0.87; Zn 55: 2.47 0.01 1.46; O 89: -1.87 -1.92 -1.05; O 153: 1.18 2.66 -0.35; O 145: -2.17 -1.38 1.73; O 138: 0.77 0.95 -2.88; O 110: 1.44 -1.55 2.31; Zn 57: -0.30 -3.08 -1.20; Zn 51: 1.16 2.78 1.64; O 127: 1.85 1.38 2.62; O 120: 0.93 -2.26 -2.54; O 126: -2.69 1.37 1.84; In 27: -1.12 1.93 -2.78; In 30: -0.60 -1.78 3.14; In 14: 2.63 -2.33 -1.19; O 159: 1.19 -3.60 -0.02; In 26: 0.13 -0.91 -3.82; O 160: -1.85 -0.08 -3.49", "about_this_form": ["This form came from a search for H on metal, which usually isn't the lowest at this charge: in r²SCAN a hydroxyl beside a metal–metal bond is often lower.", "The film doesn't go back once this defect is undone, so its changes include a lasting rearrangement."], "atoms": [{"line": "O 1s of atom 100", "is": "the most changed O within 4 Å", "neighbours_(and_how_many_O_each_metal_has)": "Zn at 1.96 Å (3 O), Zn at 1.98 Å (4 O), Zn at 2.17 Å (4 O), In at 2.18 Å (6 O)", "from_the_defect_Å": 2.78, "in_the_perfect_film": "Zn at 1.91 Å (4 O), Zn at 1.92 Å (4 O), In at 2.11 Å (6 O)", "moved_from_there_Å": 0.29, "initial-state_shift_in_r²SCAN_eV": 0.38, "of_which_the_change_from_the_perfect_film_eV": 0.59, "shift_with_the_hole_eV": {"r²SCAN": 0.35, "LAK": 0.35, "HSE06": 0.35}}, {"line": "Zn 2p of atom 46", "is": "the nearest metal to an H on metal", "neighbours": "O at 1.92, 1.96 and 1.97 Å; H at 1.73 Å; nearest metal Zn at 2.86 Å", "from_the_defect_Å": 1.73, "in_the_perfect_film": "O at 1.92, 1.93, 1.99 and 2.10 Å; nearest metal Zn at 2.98 Å", "moved_from_there_Å": 1.02, "initial-state_shift_in_r²SCAN_eV": 0.5, "of_which_the_change_from_the_perfect_film_eV": 0.73, "shift_with_the_hole_eV": {"r²SCAN": 0.18, "LAK": 0.16, "HSE06": 0.19}}], "other_atoms_within_4_Å": {"columns": "the atom (and its neighbours), its distance from the defect in Å, its initial-state shift in r²SCAN, and the change in that from the perfect film, in eV", "rows": ["In 2 (5 O and 1 H, was 5 O) 1.92 0.15 -0.09", "O 125 (In3) 2.80 -0.24 -0.22", "Zn 55 (4 O) 2.87 0.09 0.38", "O 89 (In2Zn2) 2.88 0.34 -0.10", "O 153 (InZn3) 2.94 -0.19 0.17", "O 145 (In4, was In3) 3.09 0.18 -0.03", "O 138 (In3Zn) 3.13 0.47 0.32", "O 110 (In2Zn2) 3.13 0.24 0.16", "Zn 57 (4 O) 3.32 0.41 0.08", "Zn 51 (4 O) 3.43 -0.16 0.08", "O 127 (InZn2) 3.49 -0.62 0.02", "O 120 (In2Zn2) 3.52 0.14 0.10", "O 126 (In4) 3.53 0.19 0.06", "In 27 (5 O) 3.56 -0.05 0.14", "In 30 (5 O) 3.66 0.09 0.18", "In 14 (6 O) 3.71 -0.01 0.19", "O 159 (In2Zn2, was In2Zn3) 3.80 0.16 0.12", "In 26 (5 O) 3.93 0.32 0.19", "O 160 (In2Zn2) 3.95 0.42 0.16"]}, "initial-state_shifts_in_r²SCAN_of_the_cell's_90_O": {"mean_change_from_the_perfect_film_of_the_12_within_4_Å_eV": 0.11, "greatest_eV": {"here": 0.62, "at_the_same_sites_in_the_perfect_film": 0.54}, "number_over_+0.8_eV": {"here": 0, "at_the_same_sites_in_the_perfect_film": 0}}, "rough_addition_to_the_shifts_beside_the_defect_if_it_were_alone,_with_no_background_or_free_carriers,_as_a_point_charge_in_the_film's_calculated_static_permittivity_eV": -0.18, "mean_seconds_for_one_hole_on_16_vCPUs,_with_the_last_two_starting_from_r²SCAN's_orbitals": {"the start in PBEsol": 206, "r²SCAN": 554, "LAK": 490, "HSE06": 2236}, "run_times": ["r²SCAN ground state, with core levels and field gradients, in VASP, 2 runs (162 to 163 atoms): 547 to 1,143 s each on 16 vCPUs (AMD EPYC).", "single points with a core hole in r²SCAN, then LAK, then HSE06, in VASP, 2 runs (163 atoms): 3,431 to 3,544 s each on 16 vCPUs (AMD EPYC).", "LAK ground state, with core levels and field gradients, in VASP (163 atoms): 869 s on 16 vCPUs (AMD EPYC).", "HSE06 ground state, with core levels and field gradients, in VASP (163 atoms): 2,150 s on 16 vCPUs (Intel Xeon)."]}